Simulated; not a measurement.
{"material": "amorphous SiO₂/largely crystalline HfO₂ with an oxide layer of 50% Bi and 50% Rb", "family": "dipole layers between amorphous silica and largely crystalline hafnia", "design": {"dopant": "Rb", "codopant": "Bi", "share": 50}, "added_cations_1e14_per_cm2": {"Bi": 3.63, "Rb": 3.63}, "method": "Learned potentials made this structure. NEP89 quenched the two films, and PET-MAD relaxed them, and then, with every mass set to 25 u, melted the middle of the stack at 5000 K, held it at 3200 K for 4.5 ps, cooled it to 1400 K in 9 ps and then to 100 K, and relaxed it. r²SCAN at 500 eV (PAW, Γ point, dipole correction) then relaxed it for up to 12 steps, towards 0.12 eV/Å. Atoms tagged 0 stayed where the potentials put them, and those tagged 2 moved as one body. The undoped stacks' and crystalline oxides' values were calculated beforehand in the DFT code, with the same PAW files. A threshold shift is the vacuum step of a blank, which is the same stack with a layer of HfO₂, less this stack's.", "check_against_measurements": "This method missed its check: for six elements, differences between mean shifts were 0.32 V off, where 0.25 was allowed and predicting no change gives 0.44. That supports a large change's direction, and not its size. The other quantities are unchecked. No measured shift was compared for Bi. No measured shift was compared for Rb.", "limits": "There is no silicon channel, gate metal or fixed charge, and the layer was put at the interface by hand. The potentials have no explicit long-range electrostatics. PET-MAD's energies favour large dipoles more than r²SCAN's do, so it probably exaggerates differences between layers. The slab's free faces can set its gap. The melt's height is fixed by an assumed volume for each oxide, which the added thickness mostly repeats.", "note": "This is one small glass. Its step scatters from glass to glass by 0.6 to 1.2 V, depending on the layer, so only the mean of many is a prediction. A state's shares are as the DFT code divides it among the atoms, and another division would give other shares.", "zero_of_the_shifts": "The blank only adds HfO₂ to HfO₂, which should shift nothing, yet its vacuum step lies 0.26 ± 0.05 V from that of the stack with no layer, for an unknown cause. So the zero of these shifts is unsure by about that much, and those from the blank were mostly more negative than the measured ones.", "threshold_shift_of_all_cells_V": {"mean": -1.422, "standard_error": 0.084, "cells": 125, "mean_from_the_stack_with_no_layer": -1.171}, "r2SCAN": {"vacuum_step_hafnia_less_silica_eV": -0.683, "slab_gap_eV": 2.933, "highest_filled_state_shares": {"O": 0.93, "Si": 0.03, "Hf": 0.0, "Bi": 0.04, "Rb": 0.0}, "lowest_empty_state_shares": {"O": 0.45, "Si": 0.04, "Hf": 0.02, "Bi": 0.48, "Rb": 0.0}, "threshold_shift_V": -0.778, "largest_force_left_eV_per_angstrom": 1.167, "dopants": {"Bi": {"effective_coordination_number": 4.41, "oxygen_bond_angstrom": 2.302, "share_of_its_oxygens_on_Si": 0.5, "share_of_its_oxygens_on_Hf": 0.56}, "Rb": {"effective_coordination_number": 6.47, "oxygen_bond_angstrom": 3.016, "share_of_its_oxygens_on_Si": 0.8, "share_of_its_oxygens_on_Hf": 0.28}}, "Si_O_Si_bridges": 42, "oxygens_on_one_Si": 13, "O_O_bonds": 0}, "structure_from_the_learned_potentials": {"cell_angstrom": [10.5, 10.5, 29.0], "elements": "O Si O O O O O O O O O O O Si Si Si O O Si Si O O O O Si Si O Si Si O Si O Si O O O O Si O Si Si O O O Si O O O O O Si O O O O O O O Si O Si O Si O O Si Si Si Si O O O Hf O O Hf Hf O O O O O O O O O O O O Hf O O O Hf O Hf O O O O O O Hf O Hf O O Hf Hf Hf O O Hf O O O Hf Hf O O O O Hf O Hf Hf O Hf O Hf O Hf O O Hf Hf O O O Hf O O O Hf Bi Rb Rb Bi O O Rb O O O Rb Bi Bi O O O", "tags": "0110011100010000110011011111000110010011100000101001011000011110001100111112112222211121222111121121222111221121222211221121212211222112221112121111111111111111", "positions_angstrom": [[9.02, 7.674, 5.891], [10.039, 7.46, 11.214], [2.581, 9.352, 12.637], [6.569, 7.898, 8.501], [5.704, 0.952, 7.542], [1.488, 1.145, 16.582], [9.185, 3.538, 12.39], [2.763, 1.802, 9.312], [7.184, 9.766, 5.953], [5.627, 4.313, 5.325], [6.888, 3.154, 7.209], [1.722, 10.119, 10.118], [9.786, 10.264, 5.85], [10.114, 6.482, 6.229], [3.222, 9.884, 6.171], [6.782, 3.162, 5.581], [4.371, 5.322, 12.364], [6.067, 7.446, 12.406], [4.653, 4.762, 6.59], [9.652, 3.538, 5.865], [5.75, 6.034, 10.221], [2.774, 5.606, 10.346], [3.261, 10.345, 7.723], [5.363, 2.412, 9.633], [7.92, 4.01, 13.363], [2.359, 7.048, 9.797], [3.41, 8.236, 10.338], [2.778, 4.793, 11.813], [9.175, 4.836, 8.487], [6.327, 1.685, 5.09], [5.993, 0.391, 6.018], [7.173, 9.808, 10.272], [2.938, 9.614, 11.12], [0.166, 2.249, 5.724], [3.303, 5.57, 6.166], [1.198, 3.949, 11.612], [5.41, 5.811, 7.556], [2.508, 6.942, 6.583], [1.839, 9.354, 17.969], [5.756, 5.897, 11.842], [7.813, 8.699, 9.254], [2.224, 7.022, 8.175], [3.272, 8.268, 6.09], [9.987, 6.098, 7.821], [8.67, 9.215, 6.381], [1.891, 0.118, 5.549], [8.784, 7.833, 10.229], [4.352, 3.371, 7.427], [5.68, 0.561, 14.592], [10.084, 5.055, 5.418], [0.534, 0.724, 6.253], [9.748, 4.21, 9.863], [1.067, 7.062, 5.871], [4.082, 0.394, 11.036], [7.256, 2.617, 13.914], [8.748, 9.251, 8.003], [8.274, 3.358, 5.009], [9.363, 3.619, 7.448], [5.638, 2.512, 8.015], [3.525, 3.171, 11.482], [7.131, 1.268, 14.852], [6.92, 4.902, 12.424], [10.194, 4.44, 11.443], [4.597, 10.316, 5.451], [0.81, 0.624, 7.882], [6.348, 6.304, 8.756], [3.928, 2.04, 10.432], [1.863, 10.065, 16.474], [2.168, 0.381, 8.772], [7.698, 5.417, 8.751], [10.223, 8.392, 12.524], [0.889, 7.468, 10.328], [2.08, 10.088, 19.904], [7.016, 0.853, 19.707], [7.455, 6.118, 19.966], [1.957, 0.821, 23.558], [0.454, 2.475, 17.848], [0.164, 9.341, 20.218], [3.706, 7.22, 23.99], [3.706, 10.026, 23.93], [7.204, 10.028, 23.938], [7.208, 1.97, 23.988], [3.706, 4.777, 23.936], [7.187, 8.863, 20.285], [7.302, 3.553, 20.309], [5.45, 6.21, 18.426], [8.946, 4.824, 21.982], [3.705, 8.898, 20.336], [8.955, 7.545, 22.174], [8.955, 0.823, 23.56], [5.455, 10.072, 21.977], [3.698, 3.942, 20.29], [9.291, 1.456, 18.645], [5.325, 10.141, 19.828], [5.594, 8.997, 18.168], [1.956, 6.071, 23.563], [0.051, 6.249, 20.141], [8.156, 4.082, 17.948], [8.945, 10.072, 21.976], [2.105, 5.72, 13.044], [7.204, 4.779, 23.944], [5.455, 4.823, 21.981], [5.457, 0.822, 23.562], [0.261, 6.382, 15.998], [5.698, 4.836, 19.802], [0.008, 4.713, 18.218], [3.706, 1.968, 23.988], [0.207, 3.408, 22.462], [7.272, 2.344, 18.339], [1.69, 4.892, 19.745], [1.954, 4.819, 21.98], [8.317, 4.883, 14.648], [3.708, 8.657, 22.459], [1.957, 2.293, 22.171], [5.456, 7.544, 22.177], [1.954, 10.068, 21.975], [5.216, 10.118, 16.417], [9.076, 4.838, 19.816], [0.204, 10.027, 23.928], [0.207, 7.22, 23.988], [3.373, 9.746, 15.897], [10.29, 3.218, 16.1], [0.207, 8.656, 22.458], [0.803, 9.338, 15.479], [7.206, 3.413, 22.465], [8.802, 10.219, 19.736], [7.208, 7.221, 23.991], [3.707, 3.408, 22.462], [0.156, 3.525, 20.362], [9.366, 5.001, 16.408], [0.208, 1.968, 23.987], [8.955, 6.074, 23.565], [5.458, 2.295, 22.176], [8.175, 6.688, 17.121], [6.983, 7.511, 18.559], [5.457, 6.072, 23.566], [8.956, 2.296, 22.174], [0.205, 4.778, 23.933], [2.228, 3.564, 18.153], [3.622, 2.306, 18.936], [2.305, 6.385, 18.616], [1.956, 7.542, 22.173], [3.831, 0.962, 20.389], [7.206, 8.662, 22.462], [8.628, 8.775, 15.86], [5.778, 6.007, 15.501], [0.358, 1.413, 13.966], [1.416, 7.796, 13.8], [5.436, 3.304, 18.464], [8.54, 9.17, 18.037], [9.245, 1.391, 9.725], [4.69, 0.825, 17.99], [6.526, 8.686, 15.778], [9.785, 5.964, 11.772], [2.41, 4.662, 15.655], [6.207, 9.508, 12.208], [0.549, 7.358, 18.15], [8.324, 0.219, 14.53], [1.691, 1.36, 19.171], [7.047, 1.515, 16.489]]}, "structure_after_r2SCAN": {"cell_angstrom": [10.5, 10.5, 29.0], "elements": "O Si O O O O O O O O O O O Si Si Si O O Si Si O O O O Si Si O Si Si O Si O Si O O O O Si O Si Si O O O Si O O O O O Si O O O O O O O Si O Si O Si O O Si Si Si Si O O O Hf O O Hf Hf O O O O O O O O O O O O Hf O O O Hf O Hf O O O O O O Hf O Hf O O Hf Hf Hf O O Hf O O O Hf Hf O O O O Hf O Hf Hf O Hf O Hf O Hf O O Hf Hf O O O Hf O O O Hf Bi Rb Rb Bi O O Rb O O O Rb Bi Bi O O O", "tags": "0110011100010000110011011111000110010011100000101001011000011110001100111112112222211121222111121121222111221121222211221121212211222112221112121111111111111111", "positions_angstrom": [[9.02, 7.674, 5.891], [10.057, 7.301, 11.183], [2.547, 9.328, 12.546], [6.569, 7.898, 8.501], [5.704, 0.952, 7.542], [1.558, 0.937, 15.924], [9.322, 3.28, 12.146], [2.787, 1.798, 9.3], [7.184, 9.766, 5.953], [5.627, 4.313, 5.325], [6.888, 3.154, 7.209], [1.741, 10.056, 10.074], [9.786, 10.264, 5.85], [10.114, 6.482, 6.229], [3.222, 9.884, 6.171], [6.782, 3.162, 5.581], [4.555, 5.206, 12.295], [6.547, 7.058, 12.438], [4.653, 4.762, 6.59], [9.652, 3.538, 5.865], [5.645, 6.079, 10.147], [2.889, 5.56, 10.322], [3.261, 10.345, 7.723], [5.411, 2.396, 9.622], [7.923, 3.781, 12.864], [2.43, 7.004, 9.793], [3.461, 8.203, 10.293], [2.952, 4.673, 11.732], [9.175, 4.836, 8.487], [6.327, 1.685, 5.09], [5.993, 0.391, 6.018], [7.347, 9.698, 10.346], [2.984, 9.588, 11.071], [0.166, 2.249, 5.724], [3.303, 5.57, 6.166], [1.337, 3.839, 11.461], [5.41, 5.811, 7.556], [2.508, 6.942, 6.583], [1.956, 9.168, 17.367], [5.922, 5.752, 11.689], [7.861, 8.632, 9.27], [2.224, 7.022, 8.175], [3.272, 8.268, 6.09], [9.987, 6.098, 7.821], [8.67, 9.215, 6.381], [1.891, 0.118, 5.549], [8.872, 7.681, 10.142], [4.352, 3.371, 7.427], [5.5, 0.589, 14.233], [10.084, 5.055, 5.418], [0.534, 0.724, 6.253], [9.828, 4.171, 9.777], [1.067, 7.062, 5.871], [4.083, 0.368, 10.971], [7.078, 2.467, 13.292], [8.748, 9.251, 8.003], [8.274, 3.358, 5.009], [9.363, 3.619, 7.448], [5.638, 2.512, 8.015], [3.643, 3.08, 11.499], [7.026, 1.123, 14.184], [7.063, 4.578, 11.756], [10.336, 4.292, 11.321], [4.597, 10.316, 5.451], [0.81, 0.624, 7.882], [6.348, 6.304, 8.756], [3.982, 1.958, 10.401], [1.829, 9.844, 15.881], [2.168, 0.381, 8.772], [7.698, 5.417, 8.751], [10.191, 8.187, 12.525], [0.966, 7.351, 10.395], [2.261, 9.93, 19.218], [7.173, 0.578, 18.931], [7.618, 5.85, 19.263], [2.116, 0.568, 22.818], [0.575, 2.304, 17.207], [0.326, 9.032, 19.475], [3.865, 6.966, 23.25], [3.865, 9.774, 23.19], [7.364, 9.775, 23.198], [7.367, 1.717, 23.249], [3.866, 4.524, 23.196], [7.293, 8.619, 19.57], [7.487, 3.283, 19.572], [5.509, 5.983, 17.849], [9.105, 4.571, 21.242], [3.86, 8.697, 19.592], [9.114, 7.292, 21.434], [9.114, 0.57, 22.82], [5.614, 9.819, 21.237], [3.865, 3.695, 19.542], [9.469, 1.152, 17.953], [5.472, 9.907, 19.09], [5.71, 8.725, 17.42], [2.116, 5.818, 22.823], [0.226, 6.02, 19.57], [8.443, 3.796, 17.285], [9.104, 9.819, 21.236], [2.291, 5.383, 13.082], [7.363, 4.526, 23.204], [5.614, 4.57, 21.241], [5.616, 0.569, 22.822], [-0.034, 6.431, 15.122], [5.857, 4.545, 19.103], [0.186, 4.758, 17.485], [3.865, 1.714, 23.248], [0.366, 3.155, 21.722], [7.475, 2.072, 17.598], [1.906, 4.692, 19.034], [2.113, 4.566, 21.24], [8.183, 4.644, 14.182], [3.867, 8.404, 21.719], [2.116, 2.04, 21.431], [5.616, 7.291, 21.437], [2.113, 9.815, 21.235], [5.116, 9.754, 15.717], [9.245, 4.624, 19.127], [0.363, 9.774, 23.188], [0.366, 6.966, 23.248], [3.265, 9.392, 15.213], [10.481, 3.062, 15.432], [0.366, 8.403, 21.718], [0.628, 9.104, 15.095], [7.365, 3.16, 21.725], [8.942, 9.933, 18.986], [7.367, 6.968, 23.251], [3.866, 3.155, 21.722], [0.328, 3.284, 19.527], [9.471, 4.764, 15.71], [0.367, 1.715, 23.247], [9.114, 5.821, 22.826], [5.618, 2.042, 21.436], [8.066, 6.442, 16.376], [7.053, 7.252, 17.932], [5.616, 5.82, 22.826], [9.116, 2.043, 21.434], [0.364, 4.525, 23.193], [2.374, 3.382, 17.408], [3.78, 2.096, 18.169], [2.485, 6.296, 18.108], [2.115, 7.289, 21.433], [4.008, 0.77, 19.643], [7.365, 8.409, 21.722], [8.711, 8.19, 15.191], [5.401, 5.714, 15.045], [0.114, 0.646, 13.053], [1.51, 7.452, 13.656], [5.635, 3.053, 17.7], [8.673, 8.803, 17.359], [8.803, 1.455, 9.61], [4.805, 0.574, 17.233], [6.442, 8.563, 14.773], [9.899, 5.787, 11.751], [2.656, 2.867, 14.313], [6.353, 9.18, 12.386], [0.651, 7.183, 17.72], [7.903, 0.012, 13.411], [1.863, 1.196, 18.471], [7.434, 1.338, 15.727]]}, "run_times": ["melt and quench of 2 cells with the learned potential PET-MAD, 64 runs (160 atoms): 1,852 to 6,949 s each on 4 vCPUs (AMD EPYC, Intel Xeon).", "r²SCAN relaxation, 125 runs (160 atoms): 99 to 931 s each on 16 vCPUs (AMD EPYC, Intel Xeon).", "HSE06 single point, 3 runs (160 atoms): 389 to 431 s each on 16 vCPUs (AMD EPYC)."]}